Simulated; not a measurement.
{"series": "β-Hydride elimination from NEtMe in M(NEtMe)5, in the gas", "what_changes": "the central atom, M", "about": "These values are gathered from the members' own records, and the series may have further members that aren't given here. A pair of members is compared in the methods that have both. The methods disagree on it if two put it in opposite orders, each by more than any stated margin, and it's otherwise too close to tell if one is within that margin. Signs are counted likewise. A percentage is null where the mean size is within the margin. Agreement between methods doesn't show that they're right.", "quantities": [{"quantity": "the reaction's enthalpy at 298 K, in kJ/mol", "methods_and_checks": ["Single points, in Gaussian bases, on PBE0-D3(BJ) structures, with shared vibrational and spin–orbit terms. CCSD(T) is in a triple-zeta basis, with MP2's correction to quadruple zeta. A member may never have been made. The check that follows covers only the members that are marked as within it. On 16 measured enthalpies of reductive elimination (of H2, CH4, SiH4 or a halogen, mostly from groups 13 and 14), ωB97M-V is off by a mean of 11 kJ/mol (3.7%), and passes the marks that were set beforehand."], "members": [{"member": "Nb(NEtMe)5", "ωB97M-V": 124.1, "PBE0-D3(BJ)": 126.7, "r²SCAN-D4": 130.5, "ωB97M(2)": 135.5}, {"member": "Ta(NEtMe)5", "ωB97M-V": 135.7, "PBE0-D3(BJ)": 137.4, "r²SCAN-D4": 137.6, "ωB97M(2)": 142.7}, {"member": "Mo(NEtMe)5", "ωB97M-V": 92.5, "PBE0-D3(BJ)": 102.4, "r²SCAN-D4": 103.4, "ωB97M(2)": 101.6}, {"member": "W(NEtMe)5", "ωB97M-V": 104.6, "PBE0-D3(BJ)": 110.9, "r²SCAN-D4": 109.3, "ωB97M(2)": 109.2}], "agreement": {"margin": 4.0, "all methods": {"on_each_member's_sign": {"agree": 4, "disagree": 0}, "on_each_pair's_order": {"agree": 6, "disagree": 0}}, "PBE0-D3(BJ) against ωB97M-V": {"on_each_member's_sign": {"agree": 4, "disagree": 0}, "on_each_pair's_order": {"agree": 6, "disagree": 0}, "mean_difference": 5.13, "mean_absolute_difference_as_percent_of_the_mean_size": 4.5, "mean_absolute_difference_in_changes_between_members_as_percent_of_their_mean_size": 19.0}, "r²SCAN-D4 against ωB97M-V": {"on_each_member's_sign": {"agree": 4, "disagree": 0}, "on_each_pair's_order": {"agree": 6, "disagree": 0}, "mean_difference": 5.98, "mean_absolute_difference_as_percent_of_the_mean_size": 5.2, "mean_absolute_difference_in_changes_between_members_as_percent_of_their_mean_size": 19.2}, "ωB97M(2) against ωB97M-V": {"on_each_member's_sign": {"agree": 4, "disagree": 0}, "on_each_pair's_order": {"agree": 6, "disagree": 0}, "mean_difference": 8.03, "mean_absolute_difference_as_percent_of_the_mean_size": 7.0, "mean_absolute_difference_in_changes_between_members_as_percent_of_their_mean_size": 15.1}}}, {"quantity": "the saddle point's enthalpy over the separate reactants at 298 K, in kJ/mol", "methods_and_checks": ["Single points, in Gaussian bases, on PBE0-D3(BJ) structures, with shared vibrational and spin–orbit terms. CCSD(T) is in a triple-zeta basis, with MP2's correction to quadruple zeta. A member may never have been made. The check that follows covers only the members that are marked as within it. A check on 9 measured activation energies (of β-hydride elimination from alkyls of B, Al and Ga, and of the decay of SiH4, Si2H6 and GeH4) missed its marks, as only 5 gave a saddle in PBE0. With ωB97M-V added for such saddles, 9 of the same cases give one, and ωB97M-V is off by a mean of 10 kJ/mol (6.3%), and most on Si2H6, whose saddle lies under its products. Its changes between like molecules are 83% off, and too few are clear for a verdict."], "members": [{"member": "Nb(NEtMe)5", "ωB97M-V": 136.3, "PBE0-D3(BJ)": 142.7, "r²SCAN-D4": 135.2, "ωB97M(2)": 139.0}, {"member": "Ta(NEtMe)5", "ωB97M-V": 152.1, "PBE0-D3(BJ)": 159.8, "r²SCAN-D4": 153.1, "ωB97M(2)": 155.1}, {"member": "Mo(NEtMe)5", "ωB97M-V": 115.8, "PBE0-D3(BJ)": 127.5, "r²SCAN-D4": 109.1, "ωB97M(2)": 111.9}, {"member": "W(NEtMe)5", "ωB97M-V": 110.4, "PBE0-D3(BJ)": 119.0, "r²SCAN-D4": 103.1, "ωB97M(2)": 108.8}], "agreement": {"margin": 4.0, "all methods": {"on_each_member's_sign": {"agree": 4, "disagree": 0}, "on_each_pair's_order": {"agree": 5, "disagree": 0, "too_close_to_tell": 1}}, "PBE0-D3(BJ) against ωB97M-V": {"on_each_member's_sign": {"agree": 4, "disagree": 0}, "on_each_pair's_order": {"agree": 6, "disagree": 0}, "mean_difference": 8.6, "mean_absolute_difference_as_percent_of_the_mean_size": 6.7, "mean_absolute_difference_in_changes_between_members_as_percent_of_their_mean_size": 11.5}, "r²SCAN-D4 against ωB97M-V": {"on_each_member's_sign": {"agree": 4, "disagree": 0}, "on_each_pair's_order": {"agree": 6, "disagree": 0}, "mean_difference": -3.53, "mean_absolute_difference_as_percent_of_the_mean_size": 3.1, "mean_absolute_difference_in_changes_between_members_as_percent_of_their_mean_size": 20.9}, "ωB97M(2) against ωB97M-V": {"on_each_member's_sign": {"agree": 4, "disagree": 0}, "on_each_pair's_order": {"agree": 5, "disagree": 0, "too_close_to_tell": 1}, "mean_difference": 0.05, "mean_absolute_difference_as_percent_of_the_mean_size": 2.2, "mean_absolute_difference_in_changes_between_members_as_percent_of_their_mean_size": 17.2}}}]}